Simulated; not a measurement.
{"formula": "LaCrTe3", "space_group": "Pnma", "property": "electric field gradients and quadrupole couplings", "method": {"name": "r²SCAN+rVV10", "program": "dft", "known_error": "In our tests on 74 crystals, none a known magnet or with a U, 83 quadrupole couplings lay typically 10% from the measured ones, but small ones can be far off, and in four salts with nearly degenerate d orbitals Fe's Mössbauer splittings were mostly 1.6 to 3 times too large."}, "notes": ["The gradients are for atoms at rest. Vzz is the tensor's principal value of largest size. A coupling is the size of eQVzz/h, for the isotope's tabulated quadrupole moment Q (Stone, IAEA, INDC(NDS)-0833, 2021). A site's number counts its element's sites in the structure's order.", "Spin–orbit coupling is left out, which can move the gradients at and beside Te. In our tests it moved some heavy elements' by next to nothing, and Bi's in Bi₂Se₃ by over half.", "The remaining notes are on the crystal's structure and ground state.", "The ground state's band edges weren't searched for again with spin–orbit coupling, so its gap with that may be too wide. The ground state's two gaps alone don't show whether spin–orbit coupling has inverted the bands.", "r²SCAN+rVV10 can choose the wrong magnetic order, or give one to a crystal that really has none."], "caution": "Some of these results are doubtful; see the notes after them.", "structure": {"cell": {"a": 8.817, "b": 4.276, "c": 14.819}, "sites": [["La", "4c", 0.1004, 0.25, 0.1713], ["Cr", "4c", 0.338, 0.25, 0.9494], ["Te", "4c", 0.1866, 0.25, 0.7888], ["Te", "4c", 0.345, 0.25, 0.503], ["Te", "4c", 0.4886, 0.25, 0.1086]], "relaxed_in": "r²SCAN+rVV10", "starting_structure": "a guess, made by putting other elements into another crystal's structure, and relaxing or resizing it with learned potentials"}, "values": {"sites": {"La": {"Vzz_1e21_V_per_m2": 2.36, "asymmetry": 0.6, "Vzz_axis": "at 56° to its shortest bond (to Te)", "isotope": "139La", "quadrupole_coupling_size_MHz": 11.8, "highest_NQR_line_MHz": 2.43}, "Cr": {"Vzz_1e21_V_per_m2": 0.78, "asymmetry": 0.85, "isotope": "53Cr", "quadrupole_coupling_size_MHz": 2.82, "highest_NQR_line_MHz": 1.57}, "Te1": {"Vzz_1e21_V_per_m2": -8.33, "asymmetry": 0.44}, "Te2": {"Vzz_1e21_V_per_m2": -13.0, "asymmetry": 0.15}, "Te3": {"Vzz_1e21_V_per_m2": -4.69, "asymmetry": 0.35}}}, "ground_state": {"method": "r²SCAN+rVV10", "program": "dft", "energy_above_hull_meV_per_atom": 0, "magnetic_order": "antiferromagnetic"}, "notes_on_the_results": {"notes": ["The gradients are those of the magnetic state, whose order, uneven filling of the orbitals or slight distortion can give a site a gradient or an asymmetry that the structure's symmetry forbids. Where it makes a site's atoms differ, the largest is given. Vzz runs from +0.75 to +0.78 at Cr, from −8.33 to −7.58 at Te1 and from −4.69 to −4.29 at Te3. An NQR line leaves out the hyperfine field of that order, which would split it.", "Where the asymmetry is near 1, Vzz's sign and axis say little.", "The remaining notes are on the crystal's structure and ground state.", "Calculated moments can open a gap as narrow as this crystal's in one that is really a metal, as r²SCAN's do in TaSe₂, though a real gap may also be wider."]}, "run_times": {"this_property": ["r²SCAN+rVV10 single point with electric field gradients (40 atoms, 96 k-points, spin-polarised): 8.3 min on 16 vCPUs (AMD EPYC)."]}}